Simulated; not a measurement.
{"formula": "RbVBr3", "space_group": "P-3c1", "property": "lattice thermal conductivity", "of": {"temperature_K": 300}, "method": {"name": "the phonons' Boltzmann equation by relaxation times, with three-phonon and isotope scattering but none by spins, and wave-like tunnelling between branches, on forces from r²SCAN+U+rVV10", "program": "The DFT code and phono3py 4.13, with our own scripts for the force constants", "known_error": "In our tests near 300 K, some in PBEsol, crystals that were too anharmonic for this method or had imaginary modes came out at 0.3 to 4 times the measured value."}, "notes": ["The forces are those of the antiferromagnetic state that was calculated, at 0 K. Heat that the spins carry is left out, and so is their scattering of phonons. That scattering would lower the lattice's part, above all where the spins are disordered. In our test at 300 K, MnF₂, MnO and MnTe, and NiO and Fe₂O₃ with a U, came out at 0.7 to 1.4 times their measured conductivities, but Cr₂O₃ at 3.4 times.", "An element's sites are numbered in the order in which the structure lists them.", "The remaining notes are on the crystal's structure and ground state.", "In our tests on five chlorides and bromides, the gap in r²SCAN with a U was up to 1.5 eV too narrow.", "r²SCAN+U+rVV10 can choose the wrong magnetic order, or give one to a crystal that really has none."], "caution": "Some of these results are doubtful; see the notes after them.", "values": {"conductivity_W_per_m_K": null}, "structure": {"cell": {"a": 12.775, "c": 6.285}, "sites": [["Rb", "6f", 0.3324, 0, 0.25], ["V", "2b", 0, 0, 0], ["V", "4d", "1/3", "2/3", 0.0387], ["Br", "6f", 0.8343, 0, 0.25], ["Br", "12g", 0.1675, 0.5012, 0.7892]], "relaxed_in": "r²SCAN+U+rVV10 (U = 1 eV on V)", "starting_structure": "a calculated one from the Materials Project"}, "ground_state": {"method": "r²SCAN+U+rVV10", "program": "dft", "energy_above_hull_meV_per_atom": 0, "magnetic_order": "antiferromagnetic"}, "notes_on_the_results": {"notes": ["The conductivity isn't settled, since the fitted force constants give imaginary phonons, among them one of 3i cm⁻¹ at Γ, moving the atoms mostly along c, with 82% of its kinetic energy on Br (57% on Br1 and 25% on Br2) and 17% on V (12% on V1), which may be the fit's error or a real instability.", "With the imaginary modes simply left out, phono3py gives 0.84 W/(m K) at 300 K, as a mean over directions, with principal values from 0.39 to 1.7. That is by relaxation times and tunnelling, and without four-phonon scattering. It may be far off, and counts as no value. In our test in DFT, five real crystals with modes of up to 110i cm⁻¹ came out at 0.3 to 1.9 times their measured conductivities.", "Its harmonic spectrum, by frozen waves, leaves it unsettled whether any mode is imaginary. The lowest came out at 2i cm⁻¹ at Γ."]}, "run_times": {"this_property": ["Drawing of randomly displaced supercells: 2 s on 4 vCPUs (AMD EPYC).", "r²SCAN+U+rVV10 single point, 52 runs (spin-polarised): from 11 s (90 atoms, 1 k-point) to 2.5 min (150 atoms, 2 k-points) on 16 vCPUs, summing to 50 min.", "PBEsol+U single point (30 atoms, 16 k-points, spin-polarised): 27 s on 4 vCPUs (Intel Xeon).", "PBEsol+U single point (30 atoms, 45 k-points, spin-polarised): 36 s on 16 vCPUs (Intel Xeon).", "PBEsol+U relaxation (30 atoms, 16 k-points, spin-polarised, 6 steps): 30 s on 16 vCPUs (Intel Xeon).", "PBEsol+U single point with band energies, 3 runs (30 atoms, 45 k-points, spin-polarised): from 25 s (bands at 34 k-points) to 98 s (bands at 42 k-points) on 16 vCPUs, summing to 3.5 min.", "PBEsol+U DFPT permittivity and Born charges with their ground state (30 atoms, 36 k-points, further k-points of its own for the field's response, spin-polarised): 2.4 min on 16 vCPUs (Intel Xeon).", "phono3py, harmonic phonons, after a fit of force constants to given forces (30 atoms, 225 q-points): 92 s on 16 vCPUs (AMD EPYC).", "phono3py, phonon Boltzmann transport by relaxation times with three-phonon scattering, after a fit of force constants to given forces (30 atoms, 225 q-points): 3.5 min on 16 vCPUs (AMD EPYC).", "Together these used 17 vCPU-hours."]}}